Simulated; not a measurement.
{"formula": "K3Au3Sb2", "space_group": "R-3m", "property": "point defect", "of": {"defect": "Sb vacancy"}, "method": {"name": "r²SCAN+rVV10 supercell at one k-point, searched from several starting structures in PBEsol, corrected for its size, and set against HSE06's band edges", "program": "VASP 6.6.1, with our DFT code for the band edges and the permittivity, and pydefect 0.10.1 for the correction", "known_error": "Seven anion vacancies' levels were 0.6 eV from measured ones on average; formation energies were 0.5 eV off for Schottky and Frenkel pairs, nearly all in halides, and a like calculation of neutral oxygen vacancies was 0.8 eV off."}, "notes": ["Charges from +3 to −3 were calculated, in a supercell of 48 atoms whose images lie 11.8 Å apart. There, at one mean-value k-point, away from Γ, VASP relaxed 17 defect structures with PBEsol, and then, with r²SCAN+rVV10, the best at each charge that the defect held. A relaxation stops, often at its first step in the second functional, once it is predicted to gain under 4 meV more in the first or 8 meV in the second, and that gain is counted. One that runs out of steps may have up to 50 meV left. The size correction (after Kumagai and Oba) uses a static permittivity of 14.5 to 17.2 by axis.", "The remaining notes are on the crystal's structure and ground state.", "Without spin–orbit coupling, a narrow gap in r²SCAN+rVV10 of a compound of Sb, Te, Hg or Tl can be too wide as well as too narrow.", "With spin–orbit coupling a gap in r²SCAN+rVV10 is usually too narrow, so it needn't be nearer the real one than the gap without."], "caution": "Some of these results are doubtful; see the notes after them.", "structure": {"cell": {"a": 6.154, "c": 21.542}, "sites": [["K", "3a", 0, 0, 0], ["K", "6c", 0, 0, 0.4204], ["Au", "9d", 0.5, 0, 0.5], ["Sb", "6c", 0, 0, 0.2599]], "relaxed_in": "r²SCAN+rVV10", "starting_structure": "a measured one from the Crystallography Open Database"}, "values": {"host_band_gap_eV": 1.39, "stable_charges": [1, 0], "transition_levels": [{"charges": "+1/0", "above_valence_band_eV": 1.38, "below_conduction_band_eV": 0.01, "kind": "shallow donor"}], "formation_energy_with_fermi_level_at_valence_band_top_eV": {"+2": 0.5, "+1": 0.18, "0": 1.57, "-1": 3.09}, "formation_energy_with_fermi_level_in_mid_gap_eV": 0.88, "growth_for_these_energies": {"favours_the_defect": "most", "chemical_potentials_from_elements_at_0_K_eV": {"Sb": -0.8}, "in_equilibrium_with": ["solid KAu₅ from the Materials Project", "solid K₂AuSb from the Materials Project"]}, "opposite_growth": {"chemical_potentials_from_elements_at_0_K_eV": {"Sb": -0.07}, "in_equilibrium_with": ["solid KAuSb from our own calculations"], "adds_to_formation_energy_eV": 0.72}}, "ground_state": {"method": "r²SCAN+rVV10", "program": "our DFT code", "energy_above_hull_meV_per_atom": 0, "magnetic_order": "none"}, "notes_on_the_results": {"notes": ["Aligned by the mean electrostatic potential, HSE06's valence-band top lies 0.21 eV below r²SCAN+rVV10's, and its conduction-band bottom 0.06 eV above r²SCAN+rVV10's, whose gap is 1.12 eV with the supercell's settings. These values leave out spin–orbit coupling, which narrows the ground state's gap by 0.31 eV. Unless it is said below, a deep level stays put while those edges move, so its depth changes by that edge's shift.", "The level (+1/0) is shallow: no deeper state of its electron was found by a search that began in PBEsol, and a hydrogen-like model with a calculated band mass of 0.22 free-electron masses binds it by roughly 0.013 eV. No negative state was found to be stable in the gap (though the crossing (+1/−1) lies only 0.06 eV inside the conduction band).", "At a charge of +1, its 3 nearest Au (at first 2.68 Å away) move about 0.05 Å outwards.", "At a charge of −1 it or the atoms near it can rearrange, but the best such structure that was found misses being stable by 0.13 eV where it comes nearest: its 3 nearest Au (at first 2.68 Å away) move by 0.1 to 0.3 Å inwards.", "With the Fermi level at the valence-band top, the formation energy is 4.86 eV at a charge of −2 and 6.50 eV at −3. By these runs those charges are never stable, and in a larger cell the defect may not keep them.", "At a charge of +2, where it isn't stable, the last carriers may be the band's own, which only so small a cell holds near the defect."]}, "run_times": {"this_property": ["Our DFT code, r²SCAN single point, 2 runs (8 atoms): 7 s (50 k-points) and 10 s (196 k-points) on 4 vCPUs (AMD EPYC).", "Our DFT code, r²SCAN single point with band energies, 2 runs (8 atoms, 50 k-points): 9 s (bands at 26 k-points) and 13 s (bands at 48 k-points) on 4 vCPUs (AMD EPYC).", "Our DFT code, HSE06 single point with band energies (8 atoms, 108 k-points, bands at 2 k-points): 86 s on 16 vCPUs (Intel Xeon).", "Our DFT code, r²SCAN single point with band energies (8 atoms, 108 k-points, bands at 4 k-points): 8 s on 4 vCPUs (Intel Xeon).", "Our DFT code, r²SCAN DFPT Γ-point phonons, permittivity and Born charges with their ground state (8 atoms, 108 k-points, 7×7×7 k-mesh for the density and further k-points of its own for the field's response): 2.6 min on 16 vCPUs (Intel Xeon).", "pydefect, finite-size charge corrections, 20 runs: 2 s each on 4 vCPUs, summing to 40 s.", "Its runs, timed or not, include those on the perfect crystal, and any on an element, but not those behind its hull of competing phases."]}}